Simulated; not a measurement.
{"formula": "LiInF4", "space_group": "Pbcn", "property": "elastic stiffness", "method": {"name": "r²SCAN, from the stresses under strains of about 1% with the atoms relaxed, at 0 K", "program": "dft", "known_error": "In our tests of r²SCAN on semiconductors and insulators without moments, the bulk modulus was typically 6% from the measured one (167 crystals), and the shear modulus 4%, mostly too high (57)."}, "notes": ["The constants are the independent ones, in Voigt's notation, with x along a and y in the plane of a and b.", "The first three moduli are a polycrystal's, as Hill's means of Reuss's and Voigt's bounds, and they give the sound speeds and the Debye temperature. The hydrostatic bulk modulus is a single crystal's, in the limit of zero pressure. The minimum conductivity is Cahill's estimate of what vibrations alone would carry in the same solid fully disordered, at high temperature, and isn't the crystal's.", "An elastically stable crystal can still have unstable vibrations.", "The remaining notes are on the crystal's structure and ground state.", "The gap of a halide in r²SCAN is typically 25 to 35% too narrow, by our tests."], "structure": {"cell": {"a": 4.759, "b": 11.683, "c": 4.977}, "sites": [["Li", "4c", 0, 0.0551, 0.25], ["In", "4c", 0, 0.3322, 0.25], ["F", "8d", 0.2273, 0.1916, 0.0833], ["F", "8d", 0.2362, 0.0561, 0.5676]], "relaxed_in": "r²SCAN", "starting_structure": "a measured one from the Crystallography Open Database"}, "values": {"bulk_modulus_GPa": 73.4, "shear_modulus_GPa": 37.3, "young_modulus_GPa": 95.7, "poisson_ratio": 0.28, "elastically_stable": true, "elastic_constants_GPa": {"C11": 125, "C12": 56.0, "C13": 63.3, "C22": 104, "C23": 40.8, "C33": 121, "C44": 28.1, "C55": 66.0, "C66": 39.4}, "density_g_per_cm3": 4.75, "hydrostatic_bulk_modulus_GPa": 72.5, "bulk_modulus_bounds_GPa": [72.5, 74.4], "shear_modulus_bounds_GPa": [35.3, 39.3], "universal_anisotropy_index": 0.59, "bulk_over_shear_modulus": 1.97, "young_moduli_along_x_y_z_GPa": [78.1, 76.7, 86.8], "linear_compressibilities_along_x_y_z_per_TPa": [2.83, 6.28, 4.67], "longitudinal_sound_speed_km_per_s": 5.09, "transverse_sound_speed_km_per_s": 2.8, "mean_sound_speed_km_per_s": 3.12, "debye_temperature_K": 412, "minimum_lattice_thermal_conductivity_W_per_m_K": 1.2}, "ground_state": {"method": "r²SCAN", "program": "dft", "energy_above_hull_meV_per_atom": 0, "magnetic_order": "none"}, "run_times": {"this_property": ["r²SCAN relaxation in a fixed cell for the elastic constants, 7 runs (24 atoms, 72 k-points): from 8 s (1 step) to 26 s (5 steps) on 16 vCPUs, summing to 2.0 min."]}}